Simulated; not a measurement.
{"material": "amorphous SiO₂/largely crystalline HfO₂ with an oxide layer of Hg, at 3.6×10¹⁴ cations/cm²", "family": "thinner and thicker dipole layers between amorphous silica and largely crystalline hafnia", "design": {"dopant": "Hg", "codopant": null, "share": 50, "cations": 4}, "added_cations_1e14_per_cm2": {"Hg": 3.63}, "method": "Learned potentials made this structure. NEP89 quenched the two films, and PET-MAD relaxed them, and then, with every mass set to 25 u, melted the middle of the stack at 5000 K, held it at 3200 K for 4.5 ps, cooled it to 1400 K in 9 ps and then to 100 K, and relaxed it. r²SCAN at 500 eV (PAW, Γ point, dipole correction) then relaxed it for up to 12 steps, towards 0.12 eV/Å. Atoms tagged 0 stayed where the potentials put them, and those tagged 2 moved as one body. The undoped stacks' and crystalline oxides' values were calculated beforehand in the DFT code, with the same PAW files. A threshold shift is the vacuum step of a blank, which is the same stack with a layer of HfO₂, less this stack's. The blank's layer has as many cations as this one. What HSE06 adds to the blank is taken from a blank with eight. No cell was tested for whether bonds still join the silica to the hafnia.", "check_against_measurements": "At this dose the method failed its check. With La, Al and Y, mean shifts from the blank were 0.165 V off, where predicting no shift gives 0.166, though the three came out in the measured order. From the stack with no layer, which wasn't the check's zero, they were 0.05 V off. The measured values were interpolated or scaled from other doses, and the other elements and quantities are unchecked at this one. No measured shift was compared for Hg.", "limits": "There is no silicon channel, gate metal or fixed charge, and the layer was put at the interface by hand. The potentials have no explicit long-range electrostatics. PET-MAD's energies favour large dipoles more than r²SCAN's do, so it probably exaggerates differences between layers. The slab's free faces can set its gap. The melt's height is fixed by an assumed volume for each oxide, which the added thickness mostly repeats.", "note": "This is one small glass. Its step scatters from glass to glass by 0.6 to 1.2 V, depending on the layer, so only the mean of many is a prediction. A state's shares are as the DFT code divides it among the atoms, and another division would give other shares.", "zero_of_the_shifts": "The blank only adds HfO₂ to HfO₂, which should shift nothing, yet its vacuum step lies 0.21 ± 0.05 V from that of the stack with no layer, for an unknown cause. So the zero of these shifts is unsure by about that much, and those from the blank were mostly more negative than the measured ones.", "threshold_shift_of_all_cells_V": {"mean": -0.625, "standard_error": 0.087, "cells": 96, "mean_from_the_stack_with_no_layer": -0.365}, "left_out_of_the_mean_because": "the gap was under 0.2 eV", "r2SCAN": {"vacuum_step_hafnia_less_silica_eV": -1.236, "slab_gap_eV": 0.024, "highest_filled_state_shares": {"Si": 0.0, "O": 0.82, "Hf": 0.03, "Hg": 0.14}, "lowest_empty_state_shares": {"Si": 0.01, "O": 0.86, "Hf": 0.03, "Hg": 0.1}, "threshold_shift_V": -0.98, "largest_force_left_eV_per_angstrom": 0.117, "dopants": {"Hg": {"effective_coordination_number": 5.13, "oxygen_bond_angstrom": 2.464, "share_of_its_oxygens_on_Si": 0.87, "share_of_its_oxygens_on_Hf": 0.13}}, "Si_O_Si_bridges": 43, "oxygens_on_one_Si": 10, "O_O_bonds": 0}, "structure_from_the_learned_potentials": {"cell_angstrom": [10.5, 10.5, 28.0], "elements": "Si O Si Si Si O O Si O O Si O O O O O Si O Si O O O O Si O Si Si O O O O Si O O O Si Si Si O O O Si Si Si Si O Si O O O O O O Si O O Si O O O O O O O O O Si O O Si O O Hf Hf O O O O Hf O Hf O O O O O O O Hf O O O O Hf Hf O O O Hf Hf O O Hf Hf O O O Hf O O O O O O O Hf Hf O Hf O O O O O O O O Hf O Hf O Hf Hf O O Hf O Hf O Hf O Hf Hf O O O O Hg Hg Hg O Hg", "tags": "00010100000110000111010101100011010000111011011010101100001101001110101121222121112211121121222212212221221122112221221111221112121121122122111111111111", "positions_angstrom": [[4.517, 4.554, 6.283], [3.075, 4.313, 6.976], [4.161, 9.939, 6.3], [5.979, 9.704, 11.888], [8.043, 7.101, 6.366], [4.199, 0.913, 10.296], [4.951, 3.144, 5.626], [3.866, 0.668, 8.781], [1.1, 3.578, 8.643], [8.564, 9.489, 8.732], [5.426, 1.963, 6.643], [0.654, 0.238, 13.763], [0.121, 2.272, 12.498], [9.339, 2.092, 8.371], [1.422, 2.11, 6.536], [8.844, 5.83, 5.769], [1.598, 0.598, 7.116], [4.659, 8.961, 11.319], [4.794, 1.902, 11.432], [9.6, 0.363, 11.179], [9.036, 8.365, 6.428], [4.124, 5.085, 11.727], [6.899, 2.22, 7.209], [7.822, 8.333, 13.904], [2.257, 0.732, 8.595], [5.594, 4.804, 11.05], [8.792, 9.696, 10.351], [7.51, 6.721, 7.863], [4.508, 1.939, 7.997], [8.569, 0.456, 6.474], [1.051, 7.516, 12.379], [10.036, 7.778, 11.966], [5.689, 4.797, 7.39], [5.087, 4.939, 16.883], [2.621, 10.382, 6.081], [6.006, 6.187, 8.162], [9.541, 4.578, 6.485], [8.461, 1.982, 6.99], [6.841, 5.117, 12.046], [5.765, 5.782, 9.73], [9.871, 8.495, 10.532], [9.264, 9.726, 7.264], [3.078, 4.106, 12.612], [1.392, 7.12, 15.323], [1.624, 3.633, 7.09], [3.289, 4.324, 14.175], [9.983, 0.81, 12.754], [5.227, 0.574, 5.828], [5.644, 3.169, 10.806], [0.638, 4.596, 6.225], [1.907, 4.445, 17.276], [5.017, 7.252, 7.441], [9.173, 8.67, 13.045], [8.218, 5.63, 12.741], [9.304, 4.631, 8.118], [4.519, 5.859, 5.292], [5.155, 7.275, 5.815], [0.322, 10.137, 7.309], [1.512, 4.385, 12.126], [5.686, 0.811, 12.262], [6.736, 7.377, 5.431], [5.335, 10.215, 16.899], [4.384, 8.617, 5.394], [4.37, 9.854, 7.94], [0.322, 8.33, 15.359], [9.854, 3.768, 10.554], [10.491, 3.785, 12.068], [8.979, 3.137, 5.968], [9.142, 6.449, 11.701], [10.008, 3.449, 9.003], [2.77, 7.397, 14.517], [7.807, 6.669, 13.936], [3.675, 2.824, 21.188], [1.895, 6.114, 18.629], [8.918, 1.414, 20.703], [3.677, 1.452, 22.662], [1.928, 3.942, 20.886], [2.026, 9.898, 16.774], [0.176, 2.828, 21.183], [7.153, 2.609, 19.016], [5.504, 1.103, 18.557], [3.652, 5.192, 18.884], [5.424, 1.414, 20.702], [3.673, 6.712, 22.633], [8.541, 0.799, 13.499], [8.847, 3.205, 17.101], [5.294, 7.685, 17.006], [1.93, 9.199, 20.874], [5.285, 6.355, 18.54], [2.755, 1.964, 16.21], [7.176, 4.273, 22.706], [10.344, 5.461, 18.195], [3.672, 4.27, 22.708], [0.179, 8.082, 21.154], [5.424, 5.42, 22.272], [8.924, 3.939, 20.891], [7.138, 4.108, 15.111], [3.681, 9.508, 22.692], [8.928, 0.158, 22.28], [0.24, 8.927, 17.238], [5.423, 3.94, 20.896], [0.178, 4.273, 22.701], [7.178, 8.079, 21.158], [3.638, 3.371, 17.298], [0.175, 6.712, 22.626], [5.421, 6.667, 20.68], [3.594, 7.698, 18.994], [8.81, 6.627, 18.656], [5.433, 9.197, 20.877], [1.928, 6.672, 20.676], [7.677, 9.008, 15.335], [5.494, 2.37, 16.946], [7.173, 1.454, 22.664], [0.18, 9.51, 22.692], [0.178, 1.453, 22.653], [9.026, 1.681, 18.47], [3.68, 8.08, 21.156], [7.173, 6.713, 22.635], [6.883, 3.798, 17.036], [0.28, 7.886, 19.042], [1.912, 7.265, 16.967], [9.291, 4.409, 13.038], [8.92, 6.669, 20.677], [7.182, 9.509, 22.697], [7.219, 5.427, 18.263], [3.972, 10.347, 18.992], [10.143, 0.379, 17.125], [1.927, 5.42, 22.265], [0.544, 5.737, 15.215], [7.173, 2.826, 21.189], [0.057, 2.635, 19.122], [6.981, 9.011, 17.17], [8.925, 5.42, 22.267], [6.477, 8.84, 13.152], [7.004, 7.854, 19.037], [5.431, 0.158, 22.281], [1.931, 1.416, 20.701], [0.12, 4.252, 16.457], [8.928, 9.197, 20.875], [1.931, 0.158, 22.278], [7.447, 0.135, 18.292], [1.167, 0.968, 15.601], [3.73, 9.16, 17.521], [8.881, 8.032, 17.297], [7.238, 9.656, 10.837], [3.948, 2.543, 19.026], [0.244, 2.659, 15.369], [2.89, 8.267, 11.99], [4.332, 6.013, 15.078], [1.967, 7.14, 9.1], [3.546, 2.566, 12.222], [7.834, 2.439, 14.308]]}, "structure_after_r2SCAN": {"cell_angstrom": [10.5, 10.5, 28.0], "elements": "Si O Si Si Si O O Si O O Si O O O O O Si O Si O O O O Si O Si Si O O O O Si O O O Si Si Si O O O Si Si Si Si O Si O O O O O O Si O O Si O O O O O O O O O Si O O Si O O Hf Hf O O O O Hf O Hf O O O O O O O Hf O O O O Hf Hf O O O Hf Hf O O Hf Hf O O O Hf O O O O O O O Hf Hf O Hf O O O O O O O O Hf O Hf O Hf Hf O O Hf O Hf O Hf O Hf Hf O O O O Hg Hg Hg O Hg", "tags": "00010100000110000111010101100011010000111011011010101100001101001110101121222121112211121121222212212221221122112221221111221112121121122122111111111111", "positions_angstrom": [[4.517, 4.554, 6.283], [3.075, 4.313, 6.976], [4.161, 9.939, 6.3], [6.024, 9.53, 11.905], [8.043, 7.101, 6.366], [4.236, 0.778, 10.3], [4.951, 3.144, 5.626], [3.866, 0.668, 8.781], [1.1, 3.578, 8.643], [8.564, 9.489, 8.732], [5.426, 1.963, 6.643], [0.771, -0.188, 13.581], [0.192, 2.007, 12.47], [9.339, 2.092, 8.371], [1.422, 2.11, 6.536], [8.844, 5.83, 5.769], [1.598, 0.598, 7.116], [4.7, 8.805, 11.334], [4.857, 1.743, 11.43], [9.747, 0.073, 11.107], [9.036, 8.365, 6.428], [4.141, 4.92, 11.684], [6.899, 2.22, 7.209], [7.868, 8.049, 13.848], [2.257, 0.732, 8.595], [5.617, 4.654, 10.992], [8.805, 9.49, 10.327], [7.51, 6.721, 7.863], [4.508, 1.939, 7.997], [8.569, 0.456, 6.474], [1.101, 7.312, 12.184], [10.052, 7.499, 11.86], [5.689, 4.797, 7.39], [5.008, 4.202, 16.854], [2.621, 10.382, 6.081], [6.006, 6.187, 8.162], [9.541, 4.578, 6.485], [8.461, 1.982, 6.99], [6.872, 4.902, 11.994], [5.78, 5.703, 9.728], [9.742, 8.17, 10.427], [9.264, 9.726, 7.264], [3.133, 3.93, 12.568], [1.353, 6.488, 15.237], [1.624, 3.633, 7.09], [3.462, 4.1, 14.144], [10.108, 0.511, 12.658], [5.227, 0.574, 5.828], [5.662, 3.015, 10.763], [0.638, 4.596, 6.225], [1.819, 3.758, 17.158], [5.017, 7.252, 7.441], [9.202, 8.362, 12.965], [8.259, 5.344, 12.708], [9.304, 4.631, 8.118], [4.519, 5.859, 5.292], [5.155, 7.275, 5.815], [0.322, 10.137, 7.309], [1.541, 4.161, 12.196], [5.74, 0.647, 12.271], [6.736, 7.377, 5.431], [5.223, 9.447, 16.848], [4.384, 8.617, 5.394], [4.37, 9.854, 7.94], [0.275, 7.698, 15.239], [9.894, 3.611, 10.58], [10.523, 3.534, 12.086], [8.979, 3.137, 5.968], [9.254, 6.103, 11.695], [10.008, 3.449, 9.003], [2.709, 6.841, 14.422], [7.824, 6.386, 13.892], [3.573, 2.08, 21.077], [1.794, 5.403, 18.524], [8.816, 0.669, 20.592], [3.575, 0.708, 22.551], [1.826, 3.198, 20.775], [1.899, 9.245, 16.722], [0.074, 2.084, 21.072], [7.042, 1.861, 18.907], [5.392, 0.372, 18.463], [3.55, 4.474, 18.812], [5.321, 0.67, 20.591], [3.571, 5.968, 22.522], [8.674, 0.438, 13.419], [8.778, 2.515, 17.073], [5.202, 6.904, 16.764], [1.828, 8.455, 20.763], [5.19, 5.617, 18.46], [2.712, 1.313, 16.018], [7.073, 3.528, 22.596], [10.254, 4.744, 18.112], [3.57, 3.526, 22.597], [0.076, 7.338, 21.043], [5.321, 4.676, 22.161], [8.822, 3.195, 20.78], [7.153, 3.622, 15.141], [3.579, 8.764, 22.581], [8.826, -0.586, 22.169], [0.095, 8.254, 17.137], [5.321, 3.196, 20.785], [0.075, 3.528, 22.59], [7.076, 7.335, 21.047], [3.553, 2.677, 17.196], [0.072, 5.968, 22.515], [5.319, 5.923, 20.569], [3.55, 6.979, 18.87], [8.706, 5.908, 18.549], [5.33, 8.453, 20.766], [1.825, 5.928, 20.565], [7.77, 8.671, 15.313], [5.408, 1.648, 16.854], [7.07, 0.71, 22.552], [0.077, 8.766, 22.581], [0.075, 0.709, 22.542], [8.927, 0.937, 18.38], [3.577, 7.336, 21.045], [7.07, 5.968, 22.524], [6.808, 3.081, 17.021], [0.16, 7.182, 18.914], [1.865, 6.608, 16.873], [9.278, 4.085, 13.059], [8.817, 5.924, 20.566], [7.08, 8.765, 22.586], [7.123, 4.685, 18.251], [3.808, 9.646, 18.885], [10.016, -0.321, 17.055], [1.825, 4.676, 22.154], [0.536, 5.095, 15.12], [7.07, 2.082, 21.078], [0.029, 1.854, 18.998], [6.936, 8.334, 17.061], [8.823, 4.676, 22.156], [6.519, 8.628, 13.153], [6.881, 7.139, 18.884], [5.328, -0.586, 22.17], [1.829, 0.672, 20.59], [0.023, 3.609, 16.355], [8.826, 8.453, 20.764], [1.829, -0.586, 22.167], [7.361, -0.597, 18.203], [1.119, 0.32, 15.511], [3.577, 8.445, 17.418], [8.779, 7.261, 17.131], [7.274, 9.503, 10.86], [3.816, 1.791, 18.903], [0.147, 1.984, 15.337], [2.906, 8.112, 11.871], [4.421, 5.633, 15.132], [1.982, 7.256, 8.89], [3.604, 2.396, 12.228], [7.86, 2.042, 14.187]]}, "run_times": ["melt and quench of 2 cells with the learned potential PET-MAD, 64 runs (152 atoms): 1,968 to 5,319 s each on 4 vCPUs (AMD EPYC, Intel Xeon).", "r²SCAN relaxation, 122 runs (152 atoms): 125 to 1,780 s each on 16 vCPUs (AMD EPYC, Intel Xeon).", "HSE06 single point, 4 runs (152 atoms): 335 to 426 s each on 16 vCPUs (AMD EPYC)."]}